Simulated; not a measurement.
{"property": "core-level binding energies and their shifts (XPS)", "surface": "α-cristobalite SiO₂(101) with 4.9 single silanols per nm²", "species": "What this step leaves on the surface.", "step": "β-hydride elimination, on α-cristobalite SiO₂(101) with 4.9 single silanols per nm²: first Si(OEt)₄ binds at O–H and loses OEt as EtOH; and in this step the grafted group's OEt gives a hydrogen to the central atom and leaves", "equation": "O–Si(OEt)₃* → O–SiH(OEt)₂* + MeCH=O", "notation": "A star marks what is bound to the surface. The atoms before a grafted atom count the surface's hydrogens that its ligands have taken, and it may be bonded to more. OEt is ethoxo.", "molecules": ["Si(OEt)₄, tetraethoxysilane (TEOS)"], "structure_from": "r²SCAN+rVV10 in our DFT code relaxed it, after a search with a learned potential. In that functional the step's energy is +2.34 eV, where a negative one is downhill. That doesn't show that the step occurs, and the product may have lower forms.", "series": ["Core levels after a step on α-cristobalite SiO₂(101) with 4.9 single silanols per nm²: first M(OEt)₄ binds at O–H and loses OEt as EtOH; and in this step the grafted group's OEt gives a hydrogen to the central atom and leaves, changing the central atom M"], "slab": "The slab was cut from the bulk crystal, with two sheets of tetrahedra. Its lowest layers are held at the bulk's places, and their cut bonds are capped with H. Its top was annealed with the learned potential PET-MAD-S 1.6, and r²SCAN+rVV10 then chose among several forms. Here its cell has 66 O, 33 Si, 26 H and 4 C in all, on 1.63 nm², which makes 0.61 of the added species per nm².", "definition": "A binding energy is the energy that takes one electron out of that atom's core shell, with the other electrons relaxed and the nuclei held, as in the main line of an X-ray photoelectron spectrum (XPS). It counts from the clean face's vacuum level, with the substrate's own lines held where they are on the clean face, as spectra are aligned in practice. A measured spectrum counts from the sample's Fermi level, and so lies several eV lower, so it's the distances between the lines here, the substrate's included, that compare with one. A shift is this line less the other, so that a positive one is a higher binding energy. Its initial-state part is the change in the depth of the shell's Kohn–Sham level without a hole, and its final-state part is the rest, which is negative where the hole is better screened. Satellites, multiplets and vibrations are left out.", "method": "Plane-wave PAW DFT in VASP 6.6.1, in r²SCAN, HSE06 and PBEsol, all on that one structure, with a cutoff of 450 eV, real-space projectors, Gaussian smearing of 0.05 eV, the Γ point, and the Coulomb kernel cut off across the vacuum. The PAW files are O, Si_GW, H and C. Each energy is the difference of two self-consistent total energies, with and without the hole (ΔSCF). The hole is spherical and has no spin, and the rest of the core is frozen. The runs have no spin. The electron leaves the slab. Our own classical correction turns the thin slab, with a hole in every cell, into a thick solid with one hole. It treats the hole as a charge in a layered dielectric (after Komsa and Pasquarello, Phys. Rev. Lett. 110, 095505, 2013), whose permittivity is the slab's own answer to a field in r²SCAN. With a hole the bands' fillings are held, with few or no empty bands, so VASP's warnings of too few bands and of their order are expected. The energy is minimised until a step gains under 3 meV, or for at most 16 steps (twice, if those still gain over 30), in PBEsol from the ground state's orbitals, and then in each other functional from the last one's. That aims at the state which grows out of the ground state, though where the hole pulls an empty level down, electrons can drift into it. Charges are Bader's, from critic2, and count the hole's own. They're only a rough guide to a shift, since a hole makes its atom's basin swell, and the border between two atoms of one element moves easily. So a species' gain of Bader electrons overstates what the hole draws from the slab, most of all where its atom is bonded to the surface. A bond here is a distance within about 0.4 Å of the sum of two covalent radii. For H that is 0.3 Å, so a line's fragment may be named without an H that bridges to the surface.", "scale": "The calculation gives only differences, so each functional is made to match one measured line of each element, which no shift depends on: Si 2p3/2 at 107.1 eV in SiH4 gas (our estimate from the 107.3 eV that Ozaki et al., 2016 give for Si 2p, which we take for the doublet's centre); O 1s at 539.9 eV in H2O gas (as given by Ozaki et al., 2016); C 1s at 290.84 eV in CH4 gas (as given by Wang and Chong, 2025).", "known_errors": "Our lab check was on OH, water and small molecules on oxides, half of them on TiO₂. r²SCAN missed 14 measured shifts between two lines of one element in one sample by 0.30 eV on average, or 11% of their mean size (HSE06 by 0.31 eV and PBEsol by 0.29 eV), and by 1.1 at most, and had the right sign in 14 of the 14 of 0.2 eV or more. It missed 4 distances between lines of unlike elements by 0.34 eV on average, or 0.16% (HSE06 by 0.26 eV and PBEsol by 0.53 eV), and by 0.5 at most. That met our own marks. It had no case like this one, with such a species on this sort of substrate, so these values' errors may be larger. On the molecules by which we chose the PAW files, r²SCAN's shifts differed on average from those of all-electron PySCF, whose whole core relaxes, by 0.18 eV for Si (7%; 6 molecules; 0.11 eV in the final-state part alone), 0.03 eV for O (2%; 8 molecules; 0.05 eV in the final-state part alone) and 0.05 eV for C (1%; 10 molecules; 0.03 eV in the final-state part alone). In tests on a few insulators and semiconductors, a line moved by 0.03 eV on average and 0.16 at most with the holes twice as far apart, at the same coverage (21 holes, in PBEsol); by 0.03 eV on average and 0.10 at most with a thicker slab (9 holes, in PBEsol); by 0.01 eV on average and 0.08 at most with a finer k-mesh (15 holes, in PBEsol); by 0.03 eV on average and 0.13 at most with a cutoff of 600 eV and exact projectors (9 holes, in r²SCAN). Between our thin slabs of one compound, the distance of the substrate's own lines from each other varies by up to about 0.4 eV (0.7 in SrTiO₃). No shift of a surface species from a free molecule was checked against measurements, and such a one also has the error of the face's vacuum level. The lines are for this coverage, and include the field of the species in the other cells. In three PBEsol tests outside metals, a quarter of the coverage moved a line by 0.14 to 0.37 eV, or 14 to 27% of the species' change to the vacuum level. A line also depends on its structure: bonds 0.02 Å shorter moved one molecule's Hf 4f by 0.22 eV.", "substrate": {"about": "Its own lines are of a hole on one atom near the clean slab's middle, which is only 4 Å under its outermost atoms, moved by their initial-state shifts to the mean of that element's atoms there.", "binding_energy_eV": {"Si 2p3/2": {"r²SCAN": 108.64, "HSE06": 108.69, "PBEsol": 108.4}, "O 1s": {"r²SCAN": 537.97, "HSE06": 537.95, "PBEsol": 537.94}}, "electronic_permittivity_in_the_slab's_middle_in_r²SCAN": 2.2, "change_of_the_vacuum_level_from_the_clean_face's_in_r²SCAN_eV": -0.57}, "lines": [{"line": "Si 2p3/2", "atom": "Si1", "which_is": "Si in C4H11O2Si, bonded to H and 2 O, and to O of the surface", "atoms_like_it_with_itself": 1, "bond_lengths_ang": {"H": [1.47], "O": [1.63, 1.63], "surface O": [1.61]}, "height_over_the_clean_face's_outermost_heavy_atom_ang": 1.2, "binding_energy_eV": {"r²SCAN": 108.23, "HSE06": 108.28, "PBEsol": 108.06}, "shifts": [{"from": "the substrate's own line", "eV": {"r²SCAN": -0.42, "HSE06": -0.41, "PBEsol": -0.34}, "initial-state_part_in_r²SCAN_eV": -0.41, "final-state_part_in_r²SCAN_eV": -0.01}, {"from": "free Si(OEt)4's Si bonded to 4 O", "eV": {"r²SCAN": 0.73, "HSE06": 0.73, "PBEsol": 0.71}, "initial-state_part_in_r²SCAN_eV": 1.28, "final-state_part_in_r²SCAN_eV": -0.55}], "in_r²SCAN": {"bader_charge_without_and_with_the_hole_e": [3.07, 3.02], "species'_gain_of_bader_electrons_with_the_hole": 0.23, "correction_for_the_hole's_images_already_included_eV": 2.19}}, {"line": "O 1s", "atom": "O2", "which_is": "O in C4H11O2Si, bonded to C and Si", "atoms_like_it_with_itself": 2, "bond_lengths_ang": {"C": [1.45], "Si": [1.63]}, "hydrogen_bonds": ["accepted from O, 1.85 Å from the H"], "height_over_the_clean_face's_outermost_heavy_atom_ang": 1.4, "binding_energy_eV": {"r²SCAN": 538.28, "HSE06": 538.26, "PBEsol": 538.36}, "shifts": [{"from": "the substrate's own line", "eV": {"r²SCAN": 0.31, "HSE06": 0.31, "PBEsol": 0.41}, "initial-state_part_in_r²SCAN_eV": 0.38, "final-state_part_in_r²SCAN_eV": -0.07}, {"from": "free Si(OEt)4's O bonded to C and Si", "eV": {"r²SCAN": 0.72, "HSE06": 0.72, "PBEsol": 0.69}, "initial-state_part_in_r²SCAN_eV": 1.41, "final-state_part_in_r²SCAN_eV": -0.69}], "in_r²SCAN": {"bader_charge_without_and_with_the_hole_e": [-1.39, -0.79], "species'_gain_of_bader_electrons_with_the_hole": 0.11, "range_of_the_like_atoms'_initial-state_shifts_from_this_one_eV": [0.0, 0.07], "correction_for_the_hole's_images_already_included_eV": 2.21}}, {"line": "C 1s", "atom": "C3", "which_is": "C in C4H11O2Si, bonded to 2 H, O and C", "atoms_like_it_with_itself": 2, "bond_lengths_ang": {"H": [1.09, 1.1], "O": [1.45], "C": [1.51]}, "height_over_the_clean_face's_outermost_heavy_atom_ang": 1.7, "binding_energy_eV": {"r²SCAN": 292.36, "HSE06": 292.42, "PBEsol": 292.31}, "shifts": [{"from": "free Si(OEt)4's C bonded to 2 H, O and C", "eV": {"r²SCAN": 0.37, "HSE06": 0.38, "PBEsol": 0.32}, "initial-state_part_in_r²SCAN_eV": 0.95, "final-state_part_in_r²SCAN_eV": -0.58}], "in_r²SCAN": {"bader_charge_without_and_with_the_hole_e": [0.48, -0.6], "species'_gain_of_bader_electrons_with_the_hole": 0.08, "range_of_the_like_atoms'_initial-state_shifts_from_this_one_eV": [0.0, 0.06], "correction_for_the_hole's_images_already_included_eV": 2.25}}, {"line": "C 1s", "atom": "C4", "which_is": "C in C4H11O2Si, bonded to 3 H and C", "atoms_like_it_with_itself": 2, "bond_lengths_ang": {"H": [1.09, 1.09, 1.09], "C": [1.51]}, "height_over_the_clean_face's_outermost_heavy_atom_ang": 1.8, "binding_energy_eV": {"r²SCAN": 290.57, "HSE06": 290.58, "PBEsol": 290.54}, "shifts": [{"from": "free Si(OEt)4's C bonded to 3 H and C", "eV": {"r²SCAN": 0.14, "HSE06": 0.14, "PBEsol": 0.1}, "initial-state_part_in_r²SCAN_eV": 0.68, "final-state_part_in_r²SCAN_eV": -0.54}], "in_r²SCAN": {"bader_charge_without_and_with_the_hole_e": [0.02, -1.08], "species'_gain_of_bader_electrons_with_the_hole": 0.06, "range_of_the_like_atoms'_initial-state_shifts_from_this_one_eV": [0.0, 0.06], "correction_for_the_hole's_images_already_included_eV": 2.24}}, {"line": "O 1s", "atom": "O5", "which_is": "surface O bonded to Si, and to Si of the species", "atoms_like_it_with_itself": 1, "bond_lengths_ang": {"Si": [1.62], "species Si": [1.61]}, "height_over_the_clean_face's_outermost_heavy_atom_ang": -0.3, "binding_energy_eV": {"r²SCAN": 538.16, "HSE06": 538.11, "PBEsol": 538.14}, "shifts": [{"from": "the substrate's own line", "eV": {"r²SCAN": 0.18, "HSE06": 0.16, "PBEsol": 0.2}, "initial-state_part_in_r²SCAN_eV": 0.2, "final-state_part_in_r²SCAN_eV": -0.02}], "in_r²SCAN": {"bader_charge_without_and_with_the_hole_e": [-1.63, -0.91], "correction_for_the_hole's_images_already_included_eV": 2.07}}], "agreement_of_the_functionals": {"shifts_whose_sign_they_agree_on": 6, "shifts_whose_sign_they_disagree_on": 0, "other_shifts_within_0.1_eV_of_zero_in_one_or_more": 1, "their_mean_span": "0.05 eV, or 13% of the shifts' mean size"}, "clean_face's_top_atoms'_binding_energies_in_r²SCAN_eV": ["O bonded to H and Si, 0.3 Å deep: 538.52", "Si bonded to 4 O, 1.4 Å deep: 108.74", "O bonded to 2 Si, 1.3 Å deep: 538.13", "Si bonded to 4 O, 1.8 Å deep: 108.64", "O bonded to 2 Si, 1.9 Å deep: 538.04", "Si bonded to 4 O, 2.3 Å deep: 108.73", "O bonded to 2 Si, 2.9 Å deep: 537.98", "Si bonded to 4 O, 2.9 Å deep: 108.63"], "structure": {"about": "In Å, with z along the outward normal. The atoms with lines are numbered, and the rest of the species and the slab's nearest atoms follow.", "cell_ang": [[12.857, 0.0, 0.0], [-2.052, 12.692, 0.0], [0.0, 0.0, 22.0]], "atoms": ["Si1 0.00 0.00 0.00", "O2 1.26 -1.02 0.22", "C3 1.08 -2.42 0.54", "C4 2.18 3.25 0.60", "O5 -0.63 -0.12 -1.48", "H -1.05 -0.28 1.00", "C 1.53 1.99 1.09", "O 0.58 1.52 0.11", "H 2.70 3.08 -0.35", "H 1.44 4.04 0.45", "H 2.91 3.60 1.33", "H 2.28 1.20 1.24", "H 1.00 2.15 2.04", "C 2.10 -2.81 1.58", "H 1.95 -2.26 2.51", "H 2.01 -3.88 1.80", "H 3.10 -2.63 1.21", "H 1.22 -2.99 -0.38", "H 0.06 -2.57 0.91", "Si -0.60 -0.76 -2.96", "H -0.27 2.79 -0.69", "H 2.69 -0.34 -0.73", "O 3.43 -3.28 -1.45", "O 0.03 0.32 -3.99", "O -2.09 -1.20 -3.39", "O 0.28 -2.12 -2.97", "O 3.36 0.30 -1.03", "O -0.83 3.48 -1.10", "H 4.34 -3.10 -1.18", "O 2.00 1.71 -2.87", "O 4.61 1.98 -2.49", "O 1.68 -4.27 -3.18", "Si 3.38 0.93 -2.51", "O 0.87 5.09 -2.47", "Si 0.20 -3.67 -3.42", "O -0.84 -4.50 -2.49", "O -3.38 1.02 -3.06", "Si 3.23 -3.89 -2.94", "Si 0.84 1.72 -3.99", "Si -0.42 4.10 -2.54", "Si -3.55 -0.53 -3.48"]}, "run_times": ["the ground state of a slab in VASP, in PBEsol and then r²SCAN and then HSE06, with its answer to a field (129 atoms): 1,383 s on 16 vCPUs (AMD EPYC).", "a core hole of a slab in VASP, in PBEsol and then r²SCAN and then HSE06, 5 runs (129 atoms): 555 to 745 s each on 16 vCPUs (AMD EPYC, Intel Xeon)."]}